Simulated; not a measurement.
{"formula": "K3PbPu3Se8", "space_group": "R-3m", "property": "orbital make-up of the electronic states", "method": {"name": "r²SCAN+rVV10, with Löwdin's projections of the states", "program": "our DFT code", "known_error": "In our tests on 61 crystals, our DFT code and VASP agreed within 0.05 eV on a centre and 1 point on a share nine times in ten, but another choice of orbitals often changes a share by 10 to 60% of itself, and typically moves a centre by 0.1 eV, or by 0.3 for an early metal's d and 0.7 for a metal's p."}, "notes": ["Our DFT code projects the states on free atoms' orbitals, made orthogonal by Löwdin's method, and our own script averages over energy, so counts and shares are approximate.", "A shell's centre is the mean energy of the middle 80% of its filled states, over all its element's atoms, and its marks are the means around their 10% and 90% points. Its count includes its share of the bonds, so a formally empty shell has one too.", "Energies are from the Fermi level, and states are counted down to −12 eV, or −17 for K 3p, Pb 6s, Pb 6p, Pu 6d and Se 4p. A shell may have gaps between its marks, so its centre is a mean and needn't be a level. Weight in a distant band can pull a mark far out, and the centre too.", "In reality the 5f states of Pu are much changed by spin–orbit coupling and by correlation, which are left out, so their figures are only a rough guide.", "Densities of states are of both spins, and are converged to about 5%, except beside narrow peaks and in dips. Those at the Fermi level are averaged over about 0.1 eV, so beside a steep edge they take in its tail.", "The empty d shell of K isn't projected on, though those of Ca, Sr and Ba are. So the other atoms' figures take in part of that weight, and can read up to about a fifth higher than they would beside one of those three.", "The rest of the states lies in shells that aren't named, such as most elements' outer s, or in no orbital, as between the atoms. Most metals' empty p shells aren't projected on, so their neighbours' counts and shares take in part of that weight.", "The d shell of Pu is wide enough to take in part of the neighbours' states, so its weight in the filled states and at the Fermi level can be too high.", "These states are calculated without spin–orbit coupling, which would split Pb 6p and Se 4p.", "The remaining notes are on the crystal's structure and ground state.", "A partly filled 5f shell has several states in r²SCAN, and a calculation can end in one that is up to 0.1 eV per atom above the lowest, with another gap and another ranking of the magnetic orders.", "r²SCAN puts the filled 5f levels of plutonium too high and the empty ones too low, which can close a gap, and then makes its magnetic order unreliable.", "r²SCAN+rVV10 can give a metal moments that are too large, or that the real one lacks, and can choose the wrong order."], "caution": "The crystal's structure or ground state is in some doubt; see the notes after the results.", "structure": {"cell": {"a": 8.501, "c": 22.371}, "sites": [["K", "9d", 0.5, 0, 0.5], ["Pb", "3a", 0, 0, 0], ["Pu", "9e", 0.5, 0, 0], ["Se", "6c", 0, 0, 0.2641], ["Se", "18h", 0.1558, 0.8442, 0.5968]], "relaxed_in": "r²SCAN+rVV10", "starting_structure": "a calculated one from the Alexandria database"}, "values": {"filled_shells": {"K 3p": {"electrons_per_atom": 6.0, "centre_eV": -13.91, "lower_mark_eV": -14.0, "upper_mark_eV": -13.7}, "Pb 6s": {"electrons_per_atom": 1.9, "centre_eV": -6.7, "lower_mark_eV": -8.8, "upper_mark_eV": -0.7}, "Pb 6p": {"electrons_per_atom": 1.6, "centre_eV": null, "lower_mark_eV": null, "upper_mark_eV": -1.6}, "Pu 6d": {"electrons_per_atom": 2.2, "centre_eV": null, "lower_mark_eV": null, "upper_mark_eV": -1.5}, "Pu 5f": {"electrons_per_atom": 5.1, "centre_eV": -1.47, "lower_mark_eV": -2.3, "upper_mark_eV": -0.5}, "Se 4p": {"electrons_per_atom": 4.6, "centre_eV": -2.19, "lower_mark_eV": -3.4, "upper_mark_eV": -1.0}}, "states_at_the_fermi_level_per_eV_per_atom": 0.59, "mean_states_per_eV_per_atom_in_ranges_from_the_fermi_level": {"−1.5 to 0 eV": 0.83, "−0.3 to 0 eV": 0.29, "0 to 0.3 eV": 0.55, "0 to 1.5 eV": 0.36}, "shares_at_the_fermi_level_percent": {"Pu 5f": 92, "Se 4p": 4, "Pu 6d": 2, "the rest": 1}, "states_at_the_fermi_level_per_eV_per_atom_of_its_element": {"Pb 6s": 0.006, "Pb 6p": 0.03, "Pu 6d": 0.062, "Pu 5f": 2.71, "Se 4p": 0.049}}, "ground_state": {"method": "r²SCAN+rVV10", "program": "our DFT code", "energy_above_hull_meV_per_atom": 36, "magnetic_order": "ferromagnetic", "kind_of_order_is_decided_in_this_method": false}, "notes_on_the_results": {"notes": ["Part of Pb 6p lies far down, among the s bands, which pull its lower mark down to −10.7 eV, and can pull its centre too, which comes out at −3.42 eV, so neither is given as a value.", "Part of Pu 6d lies far down, among the s bands, which pull its lower mark down to −12.3 eV, and can pull its centre too, which comes out at −4.30 eV, so neither is given as a value.", "Within 1.5 eV of the Fermi level the density of states, per eV and atom and averaged over about 0.1 eV, is highest (2.16) at the lower end of that range. Within 1.5 eV of the Fermi level it is lowest (0.000) at +1.40 eV.", "The remaining notes are on the crystal's structure and ground state.", "The ground state's moments on plutonium are the spins alone, without the orbital moments that spin–orbit coupling brings. The real moments on plutonium, and their order, may be quite different, or they may vanish.", "The magnetic order is undecided, since an order that lay near or below parallel spins in rougher runs has no final run on this structure.", "Spin–orbit coupling takes the ground state's density of states at the Fermi level from 0.59 to 0.86 per eV per atom. So large a change may come from a sharp peak, and is then unreliable."]}, "run_times": {"this_property": ["Our DFT code, r²SCAN+rVV10 single point with density of states (15 atoms, 5×5×5 k-mesh, 900-point k-mesh for the density of states, spin-polarised): 21 min on 16 vCPUs (AMD EPYC)."]}}